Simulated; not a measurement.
{"formula": "MgMn2C", "space_group": "P6_3/mmc", "property": "Bader charges", "method": {"name": "r²SCAN, with Bader's analysis of the density", "program": "our DFT code", "known_error": "In our tests on over 100 crystals, our DFT code's and VASP's mean charges of an element differed by 0.01 e in the median, and by about 0.3 e at most, in perchlorates, where our DFT code's match a calculation with all the electrons."}, "notes": ["A Bader charge is not an oxidation state: in a salt it's usually smaller, and in an alloy it also counts how the atoms share the space.", "Our own script averages the atoms' charges, and gives any maximum of the density on a bond between two like atoms of a non-metal or metalloid to those atoms.", "Electrons between the atoms, as in an electride, count as an atom's unless the density has a maximum there.", "The remaining notes are on the crystal's structure and ground state.", "r²SCAN can give a metal moments that are too large, or that the real one lacks, and can choose the wrong order."], "structure": {"cell": {"a": 2.945, "c": 13.666}, "sites": [["Mg", "2c", "1/3", "2/3", 0.25], ["Mn", "4f", "1/3", "2/3", 0.5763], ["C", "2a", 0, 0, 0]], "relaxed_in": "r²SCAN", "starting_structure": "a calculated one from the Alexandria database"}, "values": {"mean_charges_e": {"Mg": 1.38, "Mn": 0.03, "C": -1.44}, "mean_basin_volumes_Å3": {"Mg": 7.3, "Mn": 17.0, "C": 10.1}}, "ground_state": {"method": "r²SCAN", "program": "our DFT code", "energy_above_hull_meV_per_atom": 56, "magnetic_order": "antiferromagnetic"}, "run_times": {"this_property": ["Our DFT code, r²SCAN single point with Bader charges (8 atoms, 1,156 k-points, spin-polarised): 23 s on 16 vCPUs (AMD EPYC)."]}}